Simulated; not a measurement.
{"formula": "Pb0.756Sr0.244Se", "space_group": "Fm-3m", "property": "random alloy", "of": {"alloy": "Pb1-xSrxSe", "x": 0.244}, "method": {"name": "r²SCAN+rVV10 on a special quasirandom cell of 90 atoms, at 0 K and without the entropy of mixing; the gap is HSE06's without spin–orbit coupling, self-consistent on one k-point, plus what a dense mesh adds in the end members, and with degenerate band edges averaged", "program": "The DFT code, and icet 4.0 for the arrangement", "known_error": "In our tests on 56 compounds of Tl, Pb or Bi, HSE06 without spin–orbit coupling missed the measured gap by 0.5 eV on average, and was usually too wide; in 15 alloys, mostly of tetrahedral semiconductors, its bowing was 0.2 eV off on average."}, "notes": ["The distances are means over each shared site's 6 nearest atoms.", "Our list of phases has no other structure of this formula, so none was compared."], "structure": {"cell": {"a": 6.171}, "sites": [[{"Pb": 0.756, "Sr": 0.244}, "4a", 0, 0, 0], ["Se", "4b", 0.5, 0.5, 0.5]], "relaxed_in": "r²SCAN+rVV10", "starting_structure": "one between the relaxed PbSe and SrSe, both begun in the structure of PbSe, which is a measured one from the Crystallography Open Database"}, "values": {"band_gap_eV": 1.6, "band_gap_with_spin_orbit_eV": 1.13, "gap_type": "direct", "valence_top_at": "L", "conduction_bottom_at": "L", "bowing_at_this_x_eV": 3.19, "end_members_gaps_in_this_structure_eV": {"PbSe": 0.72, "SrSe": 3.06}, "mixing_energy_meV_per_atom": 6.2, "interaction_parameter_eV_per_shared_site": 0.067, "formation_energy_eV_per_atom": -1.083, "density_g_per_cm3": 7.26, "volume_Å3_per_atom": 29.38, "volume_above_vegards_law_percent": 0.3, "mean_nearest_neighbour_distances_Å": {"Pb–Se": 3.08, "Sr–Se": 3.09}}, "ground_state": {"method": "r²SCAN+rVV10", "program": "dft", "energy_above_hull_meV_per_atom": 9}, "notes_on_the_results": {"notes": ["The gap with spin–orbit coupling is HSE06's, less the 0.47 eV that the coupling takes from r²SCAN+rVV10's gap in this cell.", "The bowing is of the gap at L, which is 0.72 eV in PbSe and 6.75 in SrSe.", "The structure is the supercell's average, in PbSe's symmetry, and the atoms lie up to 0.03 Å from its sites. A learned potential took the relaxation's first steps, and DFT finished it.", "The formation energy is relative to fcc Sr (ferromagnetic in r²SCAN+rVV10, unlike the real metal; the moments lower it by about 8 meV per atom), fcc Pb and trigonal Se."]}, "run_times": {"this_property": ["r²SCAN+rVV10 single point, 8 runs (2 atoms): from 1 s (9×9×9 k-mesh) to 7 s (360 k-points) on 4 vCPUs, summing to 35 s.", "r²SCAN+rVV10 relaxation, 4 runs (2 atoms): from 4 s (5×5×5 k-mesh, 2 steps) to 17 s (4×4×4 k-mesh, 6 steps) on 4 vCPUs, summing to 33 s.", "r²SCAN+rVV10 relaxation (90 atoms, 2×2×2 k-mesh, 4 steps): 12 min on 16 vCPUs (AMD EPYC).", "r²SCAN+rVV10 single point with band energies, 6 runs (2 atoms): from 2 s (7×7×7 k-mesh, bands at 3 k-points) to 5 s (5×5×5 k-mesh, bands at 6 k-points) on 4 vCPUs, summing to 19 s.", "r²SCAN+rVV10 single point with band energies (90 atoms, 1 k-point, bands at 4 k-points): 6.0 min on 16 vCPUs (AMD EPYC).", "r²SCAN+rVV10+SOC single point with band energies, 3 runs (2 atoms): from 7 s (6×6×6 k-mesh, bands at 6 k-points) to 13 s (45 k-points, bands at 3 k-points) on 4 vCPUs (Intel Xeon), summing to 32 s.", "r²SCAN+rVV10+SOC single point with band energies (90 atoms, 1 k-point, bands at 1 k-point): 22 min on 32 vCPUs (AMD EPYC).", "The learned potential PET-MAD, first guess at the structure, which DFT may not use (2 atoms): 9 s on 4 vCPUs (AMD EPYC).", "The learned potential PET-MAD, relaxations of the shaken end members, with the choice of their supercell (90 atoms): 29 s on 4 vCPUs (Intel Xeon).", "HSE06 single point with band energies, 4 runs (2 atoms, bands at 3 k-points): from 10 s (45 k-points) to 27 s (5×5×5 k-mesh) on 16 vCPUs, summing to 74 s.", "icet and the learned potential PET-MAD, search for a special quasirandom structure, and its relaxation to start DFT from (90 atoms): 27 s on 4 vCPUs (AMD EPYC).", "HSE06 single point with unfolded bands (90 atoms, 1 k-point, bands at 1 k-point): 19 min on 32 vCPUs (AMD EPYC).", "Together these used 27 vCPU-hours.", "Of these, the runs added for a random alloy's supercell used 27 vCPU-hours.", "Its runs, timed or not, include those on its pure end members."]}}